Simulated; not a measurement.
{"formula": "Na3Ba2USe6", "space_group": "C2/m", "property": "effective masses", "method": {"name": "r²SCAN+rVV10 without spin–orbit coupling or phonons, as the bare bands' conductivity masses, averaged over each edge's carriers at 300 K", "program": "The DFT code and BoltzTraP2 26.3.1"}, "notes": ["A carrier's mass is the harmonic mean over directions.", "The distance to the next band is the least at one k-point, among the states within 0.1 eV of the edge.", "The moments are held in their order, which a real crystal may have lost at 300 K. Another order, even of nearly the same energy, can halve or double a heavy mass.", "Values are capped at 50 mₑ. A heavier mass is only rough, and the interpolation's noise can make it far too light.", "In reality an actinide's 5f bands are much changed by spin–orbit coupling and by correlation, which are left out, so the figures for any edge that is made of them are only a rough guide.", "The remaining notes are on the crystal's structure and ground state.", "A partly filled 5f shell has several states in r²SCAN, and a calculation can end in one that is up to 0.1 eV per atom above the lowest, with another gap and another ranking of the magnetic orders.", "The ground state's moments on uranium are the spins alone, without the orbital moments that spin–orbit coupling brings. The real moments on uranium, and their order, may be quite different, or they may vanish.", "r²SCAN puts the filled 5f levels of uranium too high and the empty ones too low, so the real gap may be much wider than r²SCAN's.", "With spin–orbit coupling a gap in r²SCAN+rVV10 is usually too narrow, so it needn't be nearer the real one than the gap without.", "r²SCAN+rVV10 can choose the wrong magnetic order, or give one to a crystal that really has none."], "caution": "Some of these results are doubtful; see the notes after them.", "structure": {"cell": {"a": 7.772, "b": 13.501, "c": 7.225, "beta": 111.38}, "sites": [["Na", "2a", 0, 0, 0], ["Na", "4g", 0, 0.3385, 0], ["Ba", "4h", 0, 0.168, 0.5], ["U", "2d", 0, 0.5, 0.5], ["Se", "4i", 0.2873, 0, 0.7326], ["Se", "8j", 0.2277, 0.3545, 0.7471]], "relaxed_in": "r²SCAN+rVV10", "starting_structure": "a calculated one from the Alexandria database"}, "values": {"electron_mass_mₑ": 9.1, "electron_masses_by_direction_mₑ": {"along b": 4.7, "along a": 9.0, "normal to the ab plane": "over 50"}, "electron_density_of_states_mass_mₑ": 11, "effective_density_of_conduction_states_at_300_K_per_cm3": 8.8e+20, "distance_to_the_next_conduction_band_of_its_spin_eV": 0.0, "hole_mass_mₑ": "over 50", "hole_masses_by_direction_mₑ": {"at 10° from [10−1]": "over 50", "along b": "over 50", "at 14° from [101]": "over 50"}, "hole_density_of_states_mass_mₑ": 22, "effective_density_of_valence_states_at_300_K_per_cm3": 2.6e+21, "distance_to_the_next_valence_band_of_its_spin_eV": 0.02}, "ground_state": {"method": "r²SCAN+rVV10", "program": "dft", "energy_above_hull_meV_per_atom": 24, "magnetic_order": "antiferromagnetic"}, "notes_on_the_results": {"notes": ["Electrons: 4.67 mₑ along b, 9.01 along a and 190 normal to the ab plane, with a harmonic mean of 9.09. Their density-of-states mass, with all bands and valleys, is 10.7 mₑ. At the edge's own wavevector, the next band of its spin lies 0.08 eV higher. Among the states within 0.1 eV of the edge, that vertical distance falls to zero.", "Holes: 92 mₑ at 10° from [10−1], 130 along b and 150 at 14° from [101], with a harmonic mean of 120. Their density-of-states mass, with all bands and valleys, is 22.3 mₑ. At the edge's own wavevector, the next band of its spin lies 0.19 eV lower. Among the states within 0.1 eV of the edge, that vertical distance falls to about 0.02 eV.", "The magnetic cell is twice as large as the crystal's primitive cell. That folds the bands, so the next band can be the same one, brought from another wavevector.", "The remaining notes are on the crystal's structure and ground state.", "The ground state's band edges weren't searched for again with spin–orbit coupling, so its gap with that may be too wide."], "on_the_method": {"known_error": "We have no test on magnets or on bands as narrow as its electrons' and holes', whose masses depend strongly on the functional, and whose real carriers often hop as small polarons."}}, "run_times": {"this_property": ["r²SCAN+rVV10 single point with band energies, 6 runs (24 atoms, 60 k-points, spin-polarised): from 32 s (bands at 24 k-points) to 7.7 min (bands at 320 k-points) on 16 vCPUs, summing to 18 min.", "BoltzTraP2, band interpolation and Boltzmann transport (24 atoms, 26 bands, 433 irreducible k-points): 5 s on 4 vCPUs (AMD EPYC).", "Together these used 4.7 vCPU-hours."]}}